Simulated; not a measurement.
{"formula": "CsHSO4", "space_group": "P2_1/c", "property": "elastic stiffness", "method": {"name": "r²SCAN, from the stresses under strains of about 1% with the atoms relaxed, at 0 K", "program": "dft", "known_error": "In our tests of r²SCAN on semiconductors and insulators without moments, the bulk modulus was typically 6% from the measured one (167 crystals), and the shear modulus 4%, mostly too high (57)."}, "notes": ["The constants are the independent ones, in Voigt's notation, with x along a and y in the plane of a and b.", "The first three moduli are a polycrystal's, as Hill's means of Reuss's and Voigt's bounds, and they give the sound speeds and the Debye temperature. The hydrostatic bulk modulus is a single crystal's, in the limit of zero pressure. The minimum conductivity is Cahill's estimate of what vibrations alone would carry in the same solid fully disordered, at high temperature, and isn't the crystal's.", "An elastically stable crystal can still have unstable vibrations.", "The remaining notes are on the crystal's structure and ground state.", "The gap in r²SCAN is typically 20 to 30% too narrow, by our tests."], "values": {"bulk_modulus_GPa": 17.9, "shear_modulus_GPa": 7.8, "young_modulus_GPa": 20.5, "poisson_ratio": 0.31, "elastically_stable": true, "elastic_constants_GPa": {"C11": 28.6, "C12": 11.3, "C13": 6.5, "C22": 27.0, "C23": 18.4, "C33": 35.4, "C44": 13.3, "C55": 8.2, "C66": 4.7, "C15": -0.3, "C25": 0.8, "C35": 1.7, "C46": 3.4}, "density_g_per_cm3": 3.32, "hydrostatic_bulk_modulus_GPa": 17.7, "bulk_modulus_bounds_GPa": [17.7, 18.2], "shear_modulus_bounds_GPa": [6.7, 8.9], "universal_anisotropy_index": 1.6, "bulk_over_shear_modulus": 2.29, "young_moduli_along_x_y_z_GPa": [23.8, 15.1, 22.6], "linear_compressibilities_along_x_y_z_per_TPa": [25.0, 16.2, 15.4], "longitudinal_sound_speed_km_per_s": 2.92, "transverse_sound_speed_km_per_s": 1.53, "mean_sound_speed_km_per_s": 1.71, "debye_temperature_K": 201, "minimum_lattice_thermal_conductivity_W_per_m_K": 0.52}, "measured": ["Measured: density 3.35 g/cm³.", "Measured: density 3.352 g/cm³ (289 K)."], "structure": {"cell": {"a": 8.195, "b": 5.792, "c": 11.084, "beta": 119.07}, "sites": [["Cs", "4e", 0.2143, 0.2417, 0.3464], ["H", "4e", 0.5335, 0.0096, 0.7832], ["S", "4e", 0.2555, 0.7336, 0.1019], ["O", "4e", 0.1083, 0.7376, 0.96], ["O", "4e", 0.1965, 0.7463, 0.206], ["O", "4e", 0.3717, 0.5388, 0.6167], ["O", "4e", 0.3869, 0.5397, 0.1292]], "relaxed_in": "r²SCAN", "starting_structure": "a measured one from the Crystallography Open Database"}, "ground_state": {"method": "r²SCAN", "program": "dft", "energy_above_hull_meV_per_atom": 0, "magnetic_order": "none"}, "run_times": {"this_property": ["r²SCAN relaxation in a fixed cell for the elastic constants, 9 runs (28 atoms, 50 k-points): from 14 s (7 steps) to 60 s (8 steps) on 16 vCPUs, summing to 4.4 min."]}}